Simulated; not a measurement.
{"formula": "CaCuScTeS2", "space_group": "Cmcm", "property": "Bader charges", "method": {"name": "r²SCAN, with Bader's analysis of the density", "program": "our DFT code", "known_error": "In our tests on over 100 crystals, our DFT code's and VASP's mean charges of an element differed by 0.01 e in the median, and by about 0.3 e at most, in perchlorates, where our DFT code's match a calculation with all the electrons."}, "notes": ["A Bader charge is not an oxidation state: in a salt it's usually smaller, and in an alloy it also counts how the atoms share the space.", "Our own script averages the atoms' charges, and gives any maximum of the density on a bond between two like atoms of a non-metal or metalloid to those atoms.", "The values leave out spin–orbit coupling.", "The remaining notes are on the crystal's structure and ground state.", "r²SCAN puts Cu's and Ag's filled d levels too high, so such a compound's gap is typically 0.6 to 1.1 eV too narrow, and can close."], "values": {"mean_charges_e": {"Ca": 1.52, "Cu": 0.24, "Sc": 1.81, "Te": -1.02, "S": -1.28}, "mean_basin_volumes_Å3": {"Ca": 14.4, "Cu": 13.4, "Sc": 10.8, "Te": 37.6, "S": 29.8}}, "structure": {"cell": {"a": 3.835, "b": 13.493, "c": 10.493}, "sites": [["Ca", "4c", 0, 0.2046, 0.25], ["Cu", "4c", 0, 0.5184, 0.25], ["Sc", "4a", 0, 0, 0], ["Te", "4c", 0, 0.892, 0.25], ["S", "8f", 0, 0.3813, 0.5752]], "relaxed_in": "r²SCAN", "starting_structure": "a calculated one from the Open Quantum Materials Database"}, "ground_state": {"method": "r²SCAN", "program": "our DFT code", "energy_above_hull_meV_per_atom": 92, "magnetic_order": "none"}, "run_times": {"this_property": ["Our DFT code, r²SCAN single point with Bader charges (12 atoms, 180 k-points): 27 s on 4 vCPUs (AMD EPYC)."]}}